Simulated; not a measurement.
{"formula": "Mn2RhPt", "space_group": "I4/mmm", "property": "orbital make-up of the electronic states", "method": {"name": "r²SCAN, with Löwdin's projections of the states", "program": "our DFT code", "known_error": "In our tests on 61 crystals, our DFT code and VASP agreed within 0.05 eV on a centre and 1 point on a share nine times in ten, but another choice of orbitals often changes a share by 10 to 60% of itself, and typically moves a centre by 0.1 eV, or by 0.3 for an early metal's d and 0.7 for a metal's p."}, "notes": ["Our DFT code projects the states on free atoms' orbitals, made orthogonal by Löwdin's method, and our own script averages over energy, so counts and shares are approximate.", "A shell's centre is the mean energy of the middle 80% of its filled states, over all its element's atoms, and its marks are the means around their 10% and 90% points. Its count includes its share of the bonds, so a formally empty shell has one too.", "Energies are from the Fermi level, and states are counted down to −12 eV. A shell may have gaps between its marks, so its centre is a mean and needn't be a level. Weight in a distant band can pull a mark far out, and the centre too.", "Densities of states are of both spins, and are converged to about 5%, except beside narrow peaks and in dips. Those at the Fermi level are averaged over about 0.1 eV, so beside a steep edge they take in its tail.", "The rest of the states lies in shells that aren't named, such as most elements' outer s, or in no orbital, as between the atoms. Most metals' empty p shells aren't projected on, so their neighbours' counts and shares take in part of that weight.", "These states are calculated without spin–orbit coupling, which would split Pt 5d.", "The remaining notes are on the crystal's structure and ground state.", "r²SCAN can give a metal moments that are too large, or that the real one lacks, and can choose the wrong order.", "r²SCAN's large moments on Mn made several metals' volumes over 5% too large in our tests."], "caution": "The crystal's structure or ground state is in some doubt; see the notes after the results.", "structure": {"cell": {"a": 3.955, "c": 7.262}, "sites": [["Mn", "4d", 0, 0.5, 0.25], ["Rh", "2a", 0, 0, 0], ["Pt", "2b", 0, 0, 0.5]], "relaxed_in": "r²SCAN", "starting_structure": "a calculated one from the Open Quantum Materials Database"}, "values": {"filled_shells": {"Mn 3d": {"electrons_per_atom": 5.5, "centre_eV": -3.03, "lower_mark_eV": -4.9, "upper_mark_eV": -1.1}, "Rh 4d": {"electrons_per_atom": 8.5, "centre_eV": -2.33, "lower_mark_eV": -4.9, "upper_mark_eV": -0.5}, "Pt 5d": {"electrons_per_atom": 9.1, "centre_eV": -3.56, "lower_mark_eV": -5.2, "upper_mark_eV": -1.2}}, "states_at_the_fermi_level_per_eV_per_atom": 1.01, "mean_states_per_eV_per_atom_in_ranges_from_the_fermi_level": {"−1.5 to 0 eV": 1.04, "−0.3 to 0 eV": 1.1, "0 to 0.3 eV": 0.53, "0 to 1.5 eV": 0.25}, "shares_at_the_fermi_level_percent": {"Rh 4d": 40, "Mn 3d": 29, "Pt 5d": 19, "the rest": 12}, "states_at_the_fermi_level_per_eV_per_atom_of_its_element": {"Mn 3d": 0.58, "Rh 4d": 1.63, "Pt 5d": 0.78}}, "ground_state": {"method": "r²SCAN", "program": "our DFT code", "energy_above_hull_meV_per_atom": 2, "magnetic_order": "antiferromagnetic"}, "notes_on_the_results": {"notes": ["Within 1.5 eV of the Fermi level the density of states, per eV and atom and averaged over about 0.1 eV, is highest (1.57) at the lower end of that range. Within 1.5 eV of the Fermi level it is lowest (0.085) at +0.95 eV.", "The remaining notes are on the crystal's structure and ground state.", "The crystal's relaxation began in space group Fm-3m with 4 atoms in the primitive cell, and didn't keep that symmetry.", "Against the structure on which the magnetic orders were first compared, the lowest one's relaxation strains the crystal by up to 16.9%."]}, "run_times": {"this_property": ["Our DFT code, r²SCAN single point with density of states (8 atoms, 405 k-points, 2,601-point k-mesh for the density of states, spin-polarised): 15 s on 16 vCPUs (AMD EPYC)."]}}